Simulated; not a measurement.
{"formula": "V2Te2O9", "space_group": "P2_1/c", "property": "band gap under pressure", "method": {"name": "r²SCAN, from cells of slightly less and more volume with the shape and atoms relaxed, at 0 K", "program": "dft", "known_error": "In our tests of r²SCAN on nine mostly stiff crystals without moments, the gap's dE/d ln V was on average 1.0 eV from the measured one and its dE/dP 7 meV per GPa, though a soft crystal's error per GPa can be many times that."}, "notes": ["The slopes leave out spin–orbit coupling, which can change them.", "The remaining notes are on the crystal's structure and ground state.", "In our tests on thirteen oxides of pentavalent V, the gap in r²SCAN was from 13% narrower than the measured one to 30% wider, and more often wider."], "caution": "Some of these results are doubtful; see the notes after them.", "values": {"gap_slope_with_pressure_meV_per_GPa": -24.8, "gap_slope_with_log_volume_eV": 0.83, "least_direct_gap_slope_with_log_volume_eV": 0.76, "hydrostatic_bulk_modulus_GPa": 33.6}, "structure": {"cell": {"a": 7.23, "b": 9.583, "c": 10.112, "beta": 93.96}, "sites": [["V", "4e", -0.0012, 0.249, 0.0397], ["V", "4e", 0.2915, 0.537, 0.2645], ["Te", "4e", 0.1377, 0.0205, 0.2881], ["Te", "4e", 0.4565, 0.2207, 0.5623], ["O", "4e", 0.0727, 0.6378, 0.57], ["O", "4e", 0.0611, 0.6394, 0.3058], ["O", "4e", 0.0951, 0.0601, 0.6739], ["O", "4e", 0.1695, 0.1512, 0.4292], ["O", "4e", 0.1906, 0.6417, 0.9498], ["O", "4e", 0.2435, 0.1963, 0.125], ["O", "4e", 0.3472, 0.0422, 0.8983], ["O", "4e", 0.4081, 0.7024, 0.2802], ["O", "4e", 0.4452, 0.0418, 0.6433]], "relaxed_in": "r²SCAN", "starting_structure": "a measured one from the Crystallography Open Database"}, "ground_state": {"method": "r²SCAN", "program": "dft", "energy_above_hull_meV_per_atom": 0, "band_gap_eV": 2.19, "band_gap_with_spin_orbit_eV": 2.19, "magnetic_order": "none"}, "notes_on_the_results": {"notes": ["With 2% less and more volume (steps of 0.02 in ln V), and the shape and atoms relaxed, the pressure changes by +0.72 and −0.63 GPa, which is a bulk modulus of 33.6 GPa. Each 1% of volume changes a by 0.25%, b by 0.41% and c by 0.34%, and the angles too.", "The r²SCAN gap changes by −17 meV when squeezed and by +16 meV when stretched, so dE/d ln V is 0.83 eV and dE/dP is −24.8 meV per GPa.", "The least direct gap changes by −16 meV when squeezed and by +15 meV when stretched, so its dE/d ln V is 0.76 eV and its dE/dP is −22.6 meV per GPa.", "A slope of under 1 eV in the volume is within the method's error, so even its sign is unsure."]}, "run_times": {"this_property": ["r²SCAN relaxation in a fixed cell, 7 runs (52 atoms, 54 k-points): from 52 s (5 steps) to 2.5 min (8 steps) on 16 vCPUs, summing to 9.7 min.", "r²SCAN single point with band energies, 3 runs (52 atoms, 16 k-points): from 17 s (bands at 25 k-points) to 38 s (bands at 60 k-points) on 16 vCPUs (AMD EPYC), summing to 87 s.", "Together these used 3.0 vCPU-hours."]}}